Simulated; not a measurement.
{"formula": "Sr2FeIr2", "space_group": "Immm", "property": "magnetic ground state among collinear orders", "method": {"name": "r²SCAN", "program": "dft", "known_error": "On metals of V to Ni other than oxides and halides in our tests, it told rightly whether a magnet has a net moment or is an antiferromagnet in 82 of 96, made strong magnets' net moments 14% too large on average, and gave moments to 13 of 22 that have no magnetic order. Its competing phases and elements may have used any of our builds. Put on one zero, their energies agreed within 0.13 meV per atom in nine of ten, but about one magnetic run in fifty ended in another state."}, "notes": ["The moments are spins alone, and a site's is that within a sphere whose radius is about 0.4 of its atom's shortest bond.", "The values with spin–orbit coupling rest on a further run, with no atom moved and the spins started along c. All the others leave it out.", "Moments that are too large can reverse the polarisation's sign, as they do in iron.", "r²SCAN puts the magnetic metals Cr, Fe and Co too low in energy beside many of their compounds, so one that has been made can seem unstable, most of all where that element is among its competing phases.", "In our tests r²SCAN made most magnetic metals' net moments too large, a few by over half. A weak moment can be several times too large, and even a large one may not be real."], "caution": "Some of these results are doubtful; see the notes after them.", "values": {"magnetic_order": "ferrimagnetic", "kind_of_order_is_decided_in_this_method": true, "net_moment_μB_per_formula_unit": 0.37, "magnetisation_T": 0.039, "site_moments_μB": {"Fe": [3.04, -3.04], "Ir": 0.19}, "spin_polarisation_at_fermi_level_percent": -11, "with_spin_orbit": {"sizes_of_spin_moments_μB": {"Fe": 3.03, "Ir": 0.16}, "net_spin_moment_μB_per_formula_unit": 0.29}, "without_it_on_the_same_k_points": {"sizes_of_spin_moments_μB": {"Fe": 3.04, "Ir": 0.19}, "net_spin_moment_μB_per_formula_unit": 0.36}, "list_of_orders": [{"order": "the ground state's order (spins opposed in all of the Fe–Fe pairs at 4.27 Å, all at 5.35 Å and half at 5.97 Å)", "energy_meV_per_magnetic_atom": -134}, {"order": "spins opposed in all of the Fe–Fe pairs at 4.27 Å, none at 5.35 Å and half at 5.97 Å", "energy_meV_per_magnetic_atom": -81}, {"order": "spins opposed in none of the Fe–Fe pairs at 4.27 Å, none at 5.35 Å and all at 5.97 Å", "energy_meV_per_magnetic_atom": -28}, {"order": "spins opposed in none of the Fe–Fe pairs at 4.27 Å, all at 5.35 Å and half at 5.97 Å", "energy_meV_per_magnetic_atom": -15.9}, {"order": "parallel spins", "energy_meV_per_magnetic_atom": 0}]}, "structure": {"cell": {"a": 4.26, "b": 5.377, "c": 9.751}, "sites": [["Sr", "4i", 0, 0, 0.3007], ["Fe", "2b", 0, 0.5, 0.5], ["Ir", "4g", 0, 0.2595, 0]], "relaxed_in": "r²SCAN", "starting_structure": "a calculated one from the Alexandria database"}, "ground_state": {"method": "r²SCAN", "program": "dft", "energy_above_hull_meV_per_atom": 77}, "notes_on_the_results": {"notes": ["By their coarse meshes of k-points, the list's energies can be several meV off.", "The polarisation is averaged over about 0.1 eV, and is negative since it favours the minority spin.", "Spins are opposed in all of the Fe–Fe pairs at 4.26 Å and in all at 5.38 Å.", "This is the lowest state found from six collinear starts. The list's distances and energies, per Fe, are from rougher runs with fewer k-points, on the structure relaxed from parallel spins. With the two compared states relaxed and with the full k-points, this state lies 140 meV per Fe below parallel spins. The list leaves out the state without moments, which lies at +1421."]}}